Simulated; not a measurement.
{"formula": "Nb2C", "space_group": "Pnma", "property": "relaxed structure and ground state", "method": {"name": "r²SCAN-L", "program": "VASP 6.6.1", "in_general": "The crystal is relaxed with density functional theory in VASP, a plane-wave PAW code, using r²SCAN-L, a meta-GGA functional that takes the density's Laplacian in place of the orbitals' kinetic energy, with spin. DFT starts from a learned potential's guess (PET-MAD or PET-OMat) where that lies near the starting structure, and from the starting structure too where the guess goes far. A few collinear magnetic orders are tried wherever a moment survives, and the relaxation keeps the starting symmetry unless such an order lowers it. All this is at 0 K, for perfectly ordered crystals, without zero-point energy, spin–orbit coupling, a Hubbard U or long-range dispersion forces. VASP gives the energies, forces and stresses, and our own optimiser moves the atoms and the cell, with the stress corrected for the finite cutoff. With moments it converges badly in VASP at these settings. In our tests on 16 small magnets a tenth of its runs failed, and only four crystals had a result after four or more hours on 16 CPUs. Four elements that it doesn't take here converged in it to energies that seem too low by over 0.1 eV per atom, and a compound could do the same.", "caveats": ["In our tests this functional took one or more elements, which it isn't run on, to energies that seem too low by over 0.1 eV per atom. A compound could do the same.", "This is the form with its C ordered in Pnma. Other orderings have been reported."]}, "values": {"volume_Å3_per_atom": 14.1, "density_g_per_cm3": 7.77, "formation_energy_eV_per_atom": -0.55, "band_gap_eV": 0.0, "magnetic_order": "none"}, "structure": {"cell": {"a": 10.98, "b": 3.095, "c": 4.978}, "sites": [["Nb", "4c", 0.0459, 0.25, 0.2469], ["Nb", "4c", 0.2034, 0.25, 0.7344], ["C", "4c", 0.3758, 0.25, 0.4903]], "relaxed_in": "r²SCAN-L", "starting_structure": "a calculated one from the Materials Project", "before_relaxation": {"space_group": "Pnma", "cell": {"a": 11.036, "b": 3.106, "c": 4.992}, "sites": [["Nb", "4c", 0.0463, 0.25, 0.2464], ["Nb", "4c", 0.203, 0.25, 0.7335], ["C", "4c", 0.3755, 0.25, 0.4896]]}}, "notes_on_the_results": {"notes": ["Relaxed Nb₂C: space group Pnma, 12 atoms in the primitive cell, 14.10 Å³ per atom, 7.77 g/cm³", "Neighbours: Nb1 has 3 C (2 at 2.18 and 1 at 2.21 Å) and 12 Nb at 2.98 to 3.16 Å. Nb2 has 3 C (2 at 2.19 and 1 at 2.25 Å) and 12 Nb at 2.98 to 3.16 Å. C has 6 Nb at 2.18 to 2.25 Å [CNb₆ octahedron].", "Formation energy: −0.550 eV per atom, from bcc Nb (space group Im-3m) and graphite (space group P6_3/mmc).", "Magnetism: no moments. No lower state came from starting with parallel spins.", "Band gap (r²SCAN-L): none, as the valence and conduction bands overlap, by at least 0.66 eV. The density of states at the Fermi level, averaged over about 0.1 eV, is 0.23 per eV per atom."]}, "run_times": {"this_calculation": ["VASP, r²SCAN-L single point, 2 runs (12 atoms, light settings): 4.2 min (140 k-points) and 6.6 min (30 k-points, spin-polarised) on 4 vCPUs (AMD EPYC).", "VASP, r²SCAN-L single point, 2 runs (12 atoms): 3.6 min (264 k-points) and 5.1 min (140 k-points, spin-polarised, light settings) on 16 vCPUs.", "The learned potential PET-OMat, finite-difference Hessian to precondition DFT's relaxation, 2 runs (12 atoms): 10 to 12 s each on 4 vCPUs.", "VASP, r²SCAN-L relaxation, 2 runs (12 atoms): 5.9 min (112 k-points, 4 steps) and 9.9 min (264 k-points, 3 steps) on 16 vCPUs (AMD EPYC).", "VASP, r²SCAN-L single point with band energies (12 atoms, 264 k-points, bands at 648 k-points): 18 min on 16 vCPUs (AMD EPYC).", "Together these used 12 vCPU-hours."]}}